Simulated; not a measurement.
{"formula": "La3Au2Ga9", "space_group": "Immm", "property": "Bader charges", "method": {"name": "r²SCAN, with Bader's analysis of the density", "program": "our DFT code", "known_error": "In our tests on over 100 crystals, our DFT code's and VASP's mean charges of an element differed by 0.01 e in the median, and by about 0.3 e at most, in perchlorates, where our DFT code's match a calculation with all the electrons."}, "notes": ["Sites are numbered by element in the order of the structure's list, and are given only where an element's atoms differ by 0.05 e or more.", "A Bader charge is not an oxidation state: in a salt it's usually smaller, and in an alloy it also counts how the atoms share the space.", "Our own script averages the atoms' charges, and gives any maximum of the density on a bond between two like atoms of a non-metal or metalloid to those atoms.", "Electrons between the atoms, as in an electride, count as an atom's unless the density has a maximum there.", "The values leave out spin–orbit coupling."], "values": {"mean_charges_e": {"La": 1.43, "Au": -1.06, "Ga": -0.24}, "charges_of_unlike_sites_e": {"Ga1": -0.26, "Ga2": -0.15, "Ga3": -0.33}, "mean_basin_volumes_Å3": {"La": 22.3, "Au": 24.3, "Ga": 19.1}}, "structure": {"cell": {"a": 4.383, "b": 10.158, "c": 12.896}, "sites": [["La", "2a", 0, 0, 0], ["La", "4i", 0, 0, 0.3214], ["Au", "4h", 0, 0.2269, 0.5], ["Ga", "2d", 0.5, 0, 0.5], ["Ga", "8l", 0, 0.2703, 0.1381], ["Ga", "8l", 0, 0.3727, 0.3313]], "relaxed_in": "r²SCAN", "starting_structure": "a calculated one from the Alexandria database"}, "ground_state": {"method": "r²SCAN", "program": "our DFT code", "energy_above_hull_meV_per_atom": 82, "magnetic_order": "none"}, "run_times": {"this_property": ["Our DFT code, r²SCAN single point with Bader charges (14 atoms, 324 k-points): 24 s on 16 vCPUs (Intel Xeon)."]}}